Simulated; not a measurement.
{"formula": "Sr4NbVO8", "space_group": "Cmmm", "property": "magnetic ground state among collinear orders", "method": {"name": "r²SCAN+U (U = 1 eV on V)", "program": "dft", "known_error": "On oxides and halides with a U in our tests, it told rightly whether a magnet has a net moment or is an antiferromagnet in 158 of 184, missed measured ordered moments by 0.3 μB on average, and gave an order to 10 of 11 that really have none. Its competing phases and elements may have used one too. Put on one zero, their energies agreed within 0.13 meV per atom in nine of ten, but about one magnetic run in fifty ended in another state."}, "notes": ["The moments are spins alone, and a site's is that within a sphere whose radius is about 0.4 of its atom's shortest bond.", "In our tests on oxides, the gap in r²SCAN with a U missed measured ones by 0.5 eV on average, and was about as often too wide as too narrow."], "caution": "Some of these results are doubtful; see the notes after them.", "structure": {"cell": {"a": 5.606, "b": 12.609, "c": 5.566}, "sites": [["Sr", "4i", 0, 0.3563, 0], ["Sr", "4j", 0, 0.1474, 0.5], ["Nb", "2a", 0, 0, 0], ["V", "2c", 0.5, 0, 0.5], ["O", "4i", 0, 0.1607, 0], ["O", "4j", 0, 0.3401, 0.5], ["O", "8o", 0.248, 0, 0.248]], "relaxed_in": "r²SCAN+U (U = 1 eV on V)", "starting_structure": "a guess, made by putting other elements into another crystal's structure, and relaxing or resizing it with learned potentials"}, "values": {"magnetic_order": "antiferromagnetic", "kind_of_order_is_decided_in_this_method": true, "net_moment_μB_per_formula_unit": 0.0, "site_moments_μB": {"V": [1.44, -1.44]}, "list_of_orders": [{"order": "the ground state's order (spins opposed in all of the V–V pairs at 5.57 Å, all at 5.61 Å and half at 6.90 Å)", "energy_meV_per_magnetic_atom": -35}, {"order": "spins opposed in all of the V–V pairs at 5.57 Å, none at 5.61 Å and all at 6.90 Å", "energy_meV_per_magnetic_atom": -21}, {"order": "spins opposed in all of the V–V pairs at 5.57 Å, none at 5.61 Å and none at 6.90 Å", "energy_meV_per_magnetic_atom": -21}, {"order": "spins opposed in none of the V–V pairs at 5.57 Å, all at 5.61 Å and half at 6.90 Å", "energy_meV_per_magnetic_atom": -18.9}, {"order": "parallel spins", "energy_meV_per_magnetic_atom": 0}]}, "ground_state": {"method": "r²SCAN+U", "program": "dft", "energy_above_hull_meV_per_atom": 0}, "notes_on_the_results": {"notes": ["By their coarse meshes of k-points, the list's energies can be several meV off.", "Spins are opposed in all of the V–V pairs at 5.57 Å and in all at 5.61 Å. The spins form alternating (111) layers, 3.8 Å apart.", "This is the lowest state found from seven collinear starts. The list's distances and energies, per V, are from rougher runs with fewer k-points, on the structure relaxed from parallel spins. With the two compared states relaxed and with the full k-points, this state lies 36 meV per V below parallel spins. The list leaves out further states, from −0.6 up.", "The electrons with a U may settle in several states, and this is the lowest that a search found in this cell."]}}